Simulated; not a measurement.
{"fragment": "AlCl3", "formula": "AlCl3", "covered_by": "CH3*, 12 in the cell, or 8.6 a nm²", "face": "Al₃Ti(110)", "about": "Part of a network of reactions for the thermal atomic layer deposition of Al3Ti on itself. The slab was cut from the crystal at rev-vdW-DF2's lattice (a = 3.833, c = 8.610 Å), and is 8.1 Å thick, with its lowest 57% of atoms held and Al outermost. In rev-vdW-DF2 it had the lowest surface energy of 23 endings of 9 low-index faces that aren't polar, each in its smallest cell, at chemical potentials midway between those of the film's equilibria with its two neighbouring solids. In rev-vdW-DF2's tests of this slab with Cl, CO and an adatom, a finer k-mesh than the energies' moved an energy of adsorption by up to 0.03 eV (1.9%), a wider cell (where the site was the same) by 0.007 eV (0.5%), and more held layers by 0.07 eV (4.5%), where the percentages are of those energies' mean size.", "method": "Plane-wave PAW DFT in our DFT code. rev-vdW-DF2 made the structures and vibrations, from starts that learned potentials proposed, and r²SCAN+rVV10, optB88-vdW and RPBE are single points on those structures. optB88-vdW is close kin to rev-vdW-DF2, so their agreement shows little. RPBE has no dispersion, so it binds large fragments too weakly, to the slab and to each other. A star marks what is adsorbed. Energies are electronic, with no zero-point energy unless they say so. PET-MAD ran with D3 dispersion. The slab is Al66Ti18, with its lowest 48 atoms held, in a cell of 1.40 nm² by 27.5 Å, with a dipole correction. Its k-mesh is 2×2 shifted for structures and 3×3 shifted for energies, which are extrapolated from a Gaussian smearing of 0.2 eV. Each energy had a search for lower electronic states. rev-vdW-DF2's also tested for a magnet, and the other methods have spin only where it found one. In a bond or a structure the slab's atoms are marked (s) and the layer's (l), and z is from the slab's highest atom under the layer alone. Atoms count as bonded within 1.22 times the sum of their covalent radii plus 0.1 Å, and hollows of different stacking aren't told apart. Wavenumbers are with the slab held still, so by the reduced mass the stretch of a bond to one of its atoms is too low, by up to about half where that atom is much the lighter. The layer is held still too, so the stretch of a heavy atom's bond to one of its light atoms can be several times too low. The layer's copies are spectators, and whatever the equation names is added to them. Every structure has that same count, which stay whole on the slab but are arranged anew, and its energy is taken against the layer alone, as its own search arranged it, which needn't be the lowest way. What is added can squeeze the spectators into the rest of a small cell, which can cost more than on a wide face at this coverage. Only a metal atom that is added, bare or in a complex, may bond to spectators, and not if one of its ligands is their like. Any other bond to one counts as another species, and so as another step. Whether such a layer would form, or last at a process's temperature, isn't tested here.", "the_layer_alone_in_rev-vdW-DF2": {"copies_by_their_bonds": {"C to 1 Al": 12}}, "known_errors": ["Against 9 binding energies of H, O and small molecules on Ru, Rh and Ir, derived from measurements, the mean absolute error was 0.33 eV (29% of the mean size) in rev-vdW-DF2, 0.49 (43%) in r²SCAN+rVV10, 0.33 (29%) in optB88-vdW and 0.29 (25%) in RPBE. In rev-vdW-DF2, all of them were too strong. RPBE's error is mostly that of NH₃ and two alkanes, which it binds too weakly or not at all. In rev-vdW-DF2, 7 differences between them of over 0.2 eV (0.61 on average) were 25% off, and 100% had the right sign. So rev-vdW-DF2 missed our pass mark (0.2 eV and 25%, with differences under 50% off and 85% right in sign). Trends between faces are barely tested. No measured case had a halogen, a precursor or a large ligand, or was on Mo or a compound.", "In all 26 whole reactions that were checked against tabulated enthalpies (of metal halides, carbonyls and RuO₄), all four methods put the way from the gaseous precursor to the film too far uphill, by a mean 1.6 to 1.9 eV a molecule (47% to 57% of the mean size). Their spread doesn't show this error, and how it's shared among the steps is unknown.", "That check is of clean faces. Among spectators only two values were checked, water's binding among O on Ru and CO's barrier to burning among O on Rh (with 0.44 of a layer, against the measured 0.5), and the mean absolute error was 0.18 eV (20% of the mean size) in rev-vdW-DF2, 0.33 (37%) in r²SCAN+rVV10, 0.18 (21%) in optB88-vdW and 0.27 (30%) in RPBE. These are too few for a pass.", "A lower arrangement may exist. A fragment that is no step's reactant has seldom had such a start.", "Of 161 random states and tops on covered faces, a search twice as long from another seed found one lower by over 0.1 eV for 29 (18%), by 1.12 eV at most, and only a higher one for 25. It found one for 1 of the 2 that had none.", "In 14 random cases with no spin in the narrower cells, VASP's r²SCAN+rVV10 gave the saddles' heights over their two ends within 0.008 eV of this program's on average (1.0% of their mean size), and 0.04 eV at worst."], "search": "The learned potential PET-MAD relaxed 56 starts, and then 32 changes to the lowest. The starts brought the free molecule down onto the layer or into a hole in it, or took its poses from the clean face, so a lower form may lie behind a barrier. Some were set aside, as one of the slab's atoms left its site (18 starts); a spectator rose out of contact with the slab (3 starts); it broke up (1 start). Another learned potential relaxed the lowest again. DFT relaxed 5 of the proposed structures.", "reaction": "AlCl3(g) → AlCl3*", "its_energy_eV": {"covered": {"rev-vdW-DF2": -0.68, "r²SCAN+rVV10": -0.82, "optB88-vdW": -0.83, "RPBE": 0.11, "range": "0.94 eV, 154% of their mean size (0.15 eV without RPBE)", "signs": "differ, but only by RPBE's"}, "clean": {"rev-vdW-DF2": -2.06, "r²SCAN+rVV10": -2.14, "optB88-vdW": -2.05, "RPBE": -1.22}}, "rise_from_the_clean_face_eV": {"rev-vdW-DF2": 1.39, "r²SCAN+rVV10": 1.33, "optB88-vdW": 1.22, "RPBE": 1.33, "range": "0.17 eV, 13% of their mean size (0.17 eV without RPBE)", "signs": "agree"}, "in_rev-vdW-DF2": {"bonded": "it lies clear of the slab; Al to a spectator's C", "bonded_on_the_clean_face": "Al to 4 Al and 1 Ti; Cl to 1 Al (×2)", "bonds_to_the_slab_Å": "none, and the nearest contact is 4.44 Å", "own_bonds_Å": {"Al1–Cl2": 2.14, "Al1–Cl3": 2.12, "Al1–Cl4": 2.12}, "bader_charge_e": "not given, as its basins were doubtful", "work_function_eV": {"the_layer_alone": 4.49, "with_it": 5.5}, "wavenumbers_cm-1": "36 42 52 90 98 102 148 151 209 366 523 536", "to_the_nearest_spectators_Å": ["Al1–C(l) 2.32", "Cl4–H(l) 2.68", "Cl3–H(l) 2.81"], "structure_Å": "Al1 0.00 0.00 4.25; Cl2 -1.89 -1.00 4.22; Cl3 1.69 -1.19 4.72; Cl4 -0.05 1.86 5.27; C(l) 0.29 0.57 2.01; H(l) 0.52 3.40 3.17; H(l) 1.06 -2.15 2.16"}, "notes": ["AlCl3* is bound differently on the clean face (Al to 4 Al and 1 Ti; Cl to 1 Al (×2)), so the two faces' values are of unlike states."], "doubts": ["Some of these results are doubtful; see the notes after them."], "notes_on_the_results": {"doubts": ["AlCl3*, with the layer, moves an atom of the slab by about 1.78 Å, so it doesn't simply lie on the face as that was cut.", "In rev-vdW-DF2 2 of 5 starts of AlCl3* didn't stay as they were. The lowest of those moved an atom of the surface by 1.9 Å, 1.34 eV above the given state.", "The layer itself may not last. In rev-vdW-DF2 a structure of it in which one of the slab's atoms left its site lay 0.73 eV lower, and was set aside."]}, "run_times": ["a search for a fragment's layers with the learned potential PET-MAD (172 atoms): 10,396 s on 16 vCPUs (AMD EPYC).", "anneals by molecular dynamics, and relaxations with a learned potential, and not DFT (132 atoms): 80 s on one shared H100.", "relaxations with a learned potential, and not DFT, 2 runs (132 to 136 atoms): 2 to 3 s each on one shared H100.", "rev-vdW-DF2 relaxation of a slab in our DFT code, 10 runs (132 to 136 atoms): 74 to 751 s each on 16 vCPUs (AMD EPYC, Intel Xeon).", "rev-vdW-DF2 single point on a slab in our DFT code, with a search for lower electronic states, 6 runs (132 to 136 atoms): 30 to 359 s each on 16 vCPUs (AMD EPYC, Intel Xeon).", "a search for a fragment's poses with the learned potential PET-MAD (88 atoms): 512 s on 16 vCPUs (AMD EPYC).", "a search for a fragment's poses among spectators with the learned potential PET-MAD (136 atoms): 1,801 s on 16 vCPUs (Intel Xeon).", "r²SCAN+rVV10 single point on a slab in our DFT code, with a search for lower electronic states, 3 runs (132 to 136 atoms): 120 to 398 s each on 16 vCPUs (AMD EPYC, Intel Xeon).", "optB88-vdW single point on a slab in our DFT code, with a search for lower electronic states, 3 runs (132 to 136 atoms): 70 to 120 s each on 16 vCPUs (Intel Xeon).", "RPBE single point on a slab in our DFT code, with a search for lower electronic states, 3 runs (132 to 136 atoms): 38 to 99 s each on 16 vCPUs (AMD EPYC, Intel Xeon).", "rev-vdW-DF2 force constants of an adsorbate by finite differences in our DFT code (136 atoms): 497 s on 16 vCPUs (Intel Xeon).", "rev-vdW-DF2 relaxation with a molecule's height held in our DFT code, with the learned potential PET-MAD choosing the steps, 2 runs (136 atoms): 209 to 529 s each on 16 vCPUs (AMD EPYC)."]}